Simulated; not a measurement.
{"title": "GeCl₂(g) + H* → GeHCl₂*, at a surface Si atom on H-covered Si(111)", "sort": "insertion in a surface bond", "process": "epitaxy on Si from the vapour, or its doping, pretreatment or contamination", "equation": "GeCl₂(g) + H* → GeHCl₂*", "surface": "H-covered Si(111): unreconstructed. Each dangling bond bears H. The site is a surface Si atom. In the equation, * marks a group on the surface.", "molecules": ["dichlorogermylene"], "series": [{"series": "insertion in a surface bond, as the reaction changes (crystal: Si; face: (111); cover of the other sites: H; at a surface Si atom)", "what_changes": "the reaction", "here": "GeCl₂(g) + H* → GeHCl₂*"}, {"series": "insertion in a surface bond, as the face changes (reaction: GeCl₂(g) + H* → GeHCl₂*; crystal: Si; cover of the other sites: H; at a surface Si atom)", "what_changes": "the face", "here": "(111)"}, {"series": "insertion in a surface bond, as the crystal changes (reaction: GeCl₂(g) + H* → GeHCl₂*; face: (111); cover of the other sites: H)", "what_changes": "the crystal", "here": "Si, at a surface Si atom"}], "method": {"slab": "The slab has 8 atomic layers, and was built at the bulk's r²SCAN+rVV10 lattice constants. Its lowest two layers are held, as is the underside's ending of H. The top's reconstruction and cover were chosen, and weren't tested against others. For this record DFT relaxed all but the 27 held atoms of the slab's 90 (Si₇₂H₁₈), in a periodic cell of 11.53 by 11.53 Å at 120° (1.15 nm²) that is 27.5 Å high.", "dft": "Plane-wave PAW DFT in our DFT code, with a cutoff of 510 eV (around which the plane waves fade out), a 2×2 mesh of k-points shifted from Γ by 0.5 and 0.5 of a step, Gaussian smearing of 0.02 eV and a dipole correction. Each gas is one molecule in a box, at the same cutoff. Structures were converged on r²SCAN+rVV10's own forces, to 0.03 eV/Å unless a doubt says otherwise, by our optimiser, in which a learned potential only chooses the next point. Each energy is then a single point with a search for lower electronic states, magnetic ones included. The values in HSE06-D3(BJ), rev-vdW-DF2, RPBE and ωB97M-V are such single points on r²SCAN+rVV10's structures, and not those methods' own minima or saddles. RPBE has no dispersion term, so can put a state that dispersion binds, as it does a large adsorbed molecule, far too high.", "search": "Paths were searched with the potential PET-MAD (PET-MAD-S 1.6, learned from r²SCAN without spin), with D3(BJ) added. From 1 choice of reacting atoms it relaxed 104 poses with the bonds half made, tried to climb from 13 of them to saddles, and drove the bonds from 10 other starts, and found 23 paths, repeats included. 2 of the lowest paths were then tried in DFT. The record gives one that runs downhill from the gas if there is one, and otherwise the lowest, preferring those without side reactions. Each saddle has a negative curvature in DFT, and was followed down on both sides. A lower path, or another reaction altogether, may exist. Any barrier between the gas and the path's start wasn't searched for in DFT.", "clusters": "A value “on a cluster” is the slab's in ωB97M-V, plus the named method's less ωB97M-V's on H10Cl2GeSi4, which is cut from each structure around the reacting atoms, with H on its 9 cut bonds. A gas is its own cluster. Those runs are our DFT code's, all-electron and scalar-relativistic, with the functionals in x2c-TZVPPall with added diffuse functions, and with no counterpoise correction. CCSD(T) is on restricted Hartree–Fock orbitals, with a frozen core and frozen natural orbitals, in x2c-TZVPPall, and MP2 adds the step to x2c-QZVPPall with diffuse functions, without extrapolating. Whatever the cluster leaves out, such as most of a molecule's binding by dispersion, stays the hybrid's. As a test of the cut, the change from r²SCAN+rVV10 to ωB97M-V in the barrier differs by 0.01 eV between cluster and slab, or 1% of that value.", "zero_point_terms": "They are harmonic, from the vibrations of 8 atoms at and around the reacting bonds, with all the others held. Each is for r²SCAN+rVV10's own states, and needn't suit a method whose value is between others.", "warnings": "The optimiser's points go through the program's interface for dynamics, which can warn of a trajectory's energy whenever the search jumps to an unrelated structure. A real change of electronic state at a given structure shows against its single point, and is then listed as a doubt."}, "known_errors": ["This sort of step hasn't been checked against measurements. Where 17 of our saddles' energies from the gas were set against experiments, mostly for small molecules on silicon and metals, r²SCAN+rVV10 was off by 0.38 eV on average (70% of their mean size), and too low in 16. On the same structures the error was 0.30 eV (55%) in rev-vdW-DF2, 0.28 eV (51%) in RPBE.", "In 94 random steps of this kind, a second search with two to four times the tries found a path more than 0.1 eV lower, or one with no barrier, in 6, where barriers averaged 1.0 eV. Six slower ones hadn't ended, and neither search can find a mechanism that wasn't among its routes.", "On our structures, mostly of non-metals, VASP's single points repeated 133 of r²SCAN+rVV10's barriers to 0.008 eV on average (1% of their mean size), and 159 reaction energies to 0.012 eV (1%). A finer k-mesh moved such values by under 0.01 eV on average (under 1%), and by 0.17 eV at most.", "Energies are electronic ones, extrapolated to no smearing, with no zero-point, thermal or entropy terms and no spin–orbit coupling. They hold for this slab and coverage, and the slab's size wasn't varied for this case."], "reacting_bonds": {"site_and_mechanism": "the Ge atom enters the Si–H bond", "bonds_to_form": ["Ge91–Si5", "Ge91–H89"], "bonds_to_break": ["Si5–H89"]}, "outcome": "One saddle was found on the path.", "values": [{"quantity": "barrier", "definition": "The energy of the saddle less that of the path's start.", "eV": {"r²SCAN+rVV10": 1.03, "CCSD(T) on a cluster": 1.13, "HSE06-D3(BJ)": 1.09, "rev-vdW-DF2": 1.16, "RPBE": 1.29, "ωB97M-V": 1.22}, "agreement": "The slab's 4 methods with dispersion span 0.19 eV, or 18% of r²SCAN+rVV10's value.", "zero_point_term_to_add_eV": {"r²SCAN+rVV10": -0.02}}, {"quantity": "saddle's energy from the gas", "definition": "The energy of the saddle less that of the reactants apart. It's negative where the saddle lies below the gas's level.", "eV": {"r²SCAN+rVV10": 0.62, "CCSD(T) on a cluster": 0.78, "HSE06-D3(BJ)": 0.5, "rev-vdW-DF2": 0.76, "RPBE": 1.38, "ωB97M-V": 0.86}, "agreement": "The slab's 4 methods with dispersion agree on the sign, and span 0.36 eV, or 58% of r²SCAN+rVV10's value. RPBE, without dispersion, has the same sign as r²SCAN+rVV10.", "zero_point_term_to_add_eV": {"r²SCAN+rVV10": -0.02}}, {"quantity": "reverse barrier", "definition": "The energy of the saddle less that of the path's end.", "eV": {"r²SCAN+rVV10": 1.59, "CCSD(T) on a cluster": 1.74, "HSE06-D3(BJ)": 1.66, "rev-vdW-DF2": 1.43, "RPBE": 1.42, "ωB97M-V": 1.73}, "agreement": "The slab's 4 methods with dispersion span 0.30 eV, or 19% of r²SCAN+rVV10's value.", "zero_point_term_to_add_eV": {"r²SCAN+rVV10": -0.06}}, {"quantity": "largest rise", "definition": "Each method's own largest rise from one state to a later one, between the reactants and the products, among the states that it calculated. In r²SCAN+rVV10 it's from the path's start to the saddle.", "eV": {"r²SCAN+rVV10": 1.03, "CCSD(T) on a cluster": 1.13, "HSE06-D3(BJ)": 1.09, "rev-vdW-DF2": 1.16, "RPBE": 1.38, "ωB97M-V": 1.22}, "agreement": "The slab's 4 methods with dispersion span 0.19 eV, or 18% of r²SCAN+rVV10's value.", "zero_point_term_to_add_eV": {"r²SCAN+rVV10": -0.02}}, {"quantity": "adsorption energy", "definition": "The energy of the path's start less that of the reactants apart. It's negative where the gas binds, before it reacts. Only places near the reacting sites were searched.", "eV": {"r²SCAN+rVV10": -0.42, "CCSD(T) on a cluster": -0.35, "HSE06-D3(BJ)": -0.59, "rev-vdW-DF2": -0.4, "RPBE": 0.09, "ωB97M-V": -0.35}, "agreement": "The slab's 4 methods with dispersion agree on the sign, and span 0.24 eV, or 57% of r²SCAN+rVV10's value. RPBE, without dispersion, has the opposite sign to r²SCAN+rVV10.", "zero_point_term_to_add_eV": {"r²SCAN+rVV10": 0.0}}, {"quantity": "reaction energy", "definition": "The energy of the path's end less that of the reactants apart. It's negative where the step releases energy. The product is the minimum in which this path ends, and may not be the lowest.", "eV": {"r²SCAN+rVV10": -0.97, "CCSD(T) on a cluster": -0.96, "HSE06-D3(BJ)": -1.16, "rev-vdW-DF2": -0.67, "RPBE": -0.04, "ωB97M-V": -0.87}, "agreement": "The slab's 4 methods with dispersion agree on the sign, and span 0.49 eV, or 51% of r²SCAN+rVV10's value. RPBE, without dispersion, has the same sign as r²SCAN+rVV10.", "zero_point_term_to_add_eV": {"r²SCAN+rVV10": 0.04}}], "rate_constants": {"about": "log₁₀ of rates in s⁻¹ over one saddle at one site, by harmonic transition-state theory. Each takes its method's energies, and r²SCAN+rVV10's quantum vibrations of the atoms that the zero-point terms cover, with those under 50 cm⁻¹ raised to that. The spread is that of the methods with dispersion. It isn't the whole error, since tunnelling, other paths, anharmonic motion and the other atoms' entropy are left out. None is given where a barrier is too low for the theory, or from a molecule that the method binds by under 3kT. They haven't been checked against measurements, and aren't rates of growth or etching.", "tables": [{"of": "From the gas over the saddle. It's for a free site and an ideal gas at 1 Torr, and holds while adsorbed molecules mostly desorb again. None is given where they would mostly fill the site.", "rates": [{"celsius": 400, "log10_per_second": {"r²SCAN+rVV10": -3.8, "CCSD(T) on a cluster": -5.0, "HSE06-D3(BJ)": -2.9, "rev-vdW-DF2": -4.9, "RPBE": -9.5, "ωB97M-V": -5.6}, "spread_in_decades": 2.7}, {"celsius": 600, "log10_per_second": {"r²SCAN+rVV10": -2.6, "CCSD(T) on a cluster": -3.5, "HSE06-D3(BJ)": -1.9, "rev-vdW-DF2": -3.4, "RPBE": -7.0, "ωB97M-V": -4.0}, "spread_in_decades": 2.1}, {"celsius": 800, "log10_per_second": {"r²SCAN+rVV10": -1.8, "CCSD(T) on a cluster": -2.5, "HSE06-D3(BJ)": -1.2, "rev-vdW-DF2": -2.4, "RPBE": -5.4, "ωB97M-V": -2.9}, "spread_in_decades": 1.7}, {"celsius": 1000, "log10_per_second": {"r²SCAN+rVV10": -1.2, "CCSD(T) on a cluster": -1.8, "HSE06-D3(BJ)": -0.7, "rev-vdW-DF2": -1.7, "RPBE": -4.2, "ωB97M-V": -2.1}, "spread_in_decades": 1.4}]}, {"of": "From the path's start over the saddle. The molecule can desorb instead, so this doesn't rank gases by how readily they react.", "rates": [{"celsius": 400, "log10_per_second": {"r²SCAN+rVV10": 4.5, "CCSD(T) on a cluster": 3.7, "HSE06-D3(BJ)": 4.0, "rev-vdW-DF2": 3.5, "RPBE": null, "ωB97M-V": 3.1}, "spread_in_decades": 1.4}, {"celsius": 600, "log10_per_second": {"r²SCAN+rVV10": 6.2, "CCSD(T) on a cluster": 5.6, "HSE06-D3(BJ)": 5.9, "rev-vdW-DF2": 5.4, "RPBE": null, "ωB97M-V": 5.1}, "spread_in_decades": 1.1}, {"celsius": 800, "log10_per_second": {"r²SCAN+rVV10": 7.3, "CCSD(T) on a cluster": 6.8, "HSE06-D3(BJ)": 7.0, "rev-vdW-DF2": 6.7, "RPBE": null, "ωB97M-V": 6.4}, "spread_in_decades": 0.9}, {"celsius": 1000, "log10_per_second": {"r²SCAN+rVV10": 8.0, "CCSD(T) on a cluster": 7.6, "HSE06-D3(BJ)": 7.8, "rev-vdW-DF2": 7.5, "RPBE": null, "ωB97M-V": 7.3}, "spread_in_decades": 0.7}]}, {"of": "Backwards from the path's end over the saddle.", "rates": [{"celsius": 400, "log10_per_second": {"r²SCAN+rVV10": 1.3, "CCSD(T) on a cluster": 0.1, "HSE06-D3(BJ)": 0.7, "rev-vdW-DF2": 2.5, "RPBE": 2.5, "ωB97M-V": 0.2}, "spread_in_decades": 2.4}, {"celsius": 600, "log10_per_second": {"r²SCAN+rVV10": 3.9, "CCSD(T) on a cluster": 3.1, "HSE06-D3(BJ)": 3.5, "rev-vdW-DF2": 4.9, "RPBE": 4.9, "ωB97M-V": 3.1}, "spread_in_decades": 1.8}, {"celsius": 800, "log10_per_second": {"r²SCAN+rVV10": 5.6, "CCSD(T) on a cluster": 4.9, "HSE06-D3(BJ)": 5.3, "rev-vdW-DF2": 6.4, "RPBE": 6.4, "ωB97M-V": 5.0}, "spread_in_decades": 1.5}, {"celsius": 1000, "log10_per_second": {"r²SCAN+rVV10": 6.8, "CCSD(T) on a cluster": 6.2, "HSE06-D3(BJ)": 6.5, "rev-vdW-DF2": 7.4, "RPBE": 7.4, "ωB97M-V": 6.2}, "spread_in_decades": 1.2}]}]}, "states": {"about": "All of these are r²SCAN+rVV10's, unless a key names another method. An atom's number is its place in the cell, and a bonded neighbour is any atom within about 1.3 times the sum of the covalent radii, which at a saddle can be a mere contact. Energies count from the surface before the step, with any arriving gas far away. An imaginary wavenumber is from DFT's curvature along a direction that the optimiser's model gave, so its size is a lower limit. Stiff vibrations are the harmonic ones above 1300 cm⁻¹, of the atoms around the reacting bonds alone. Bader's charges are left out where their basins were doubtful, and on a slab with covalent bonds between like atoms, where their signs can mislead. Löwdin's are on another scale, and are too positive by the electrons that their orbitals miss, as their mean shows. A slab's gap and edges are those of the whole thin slab at its k-points, surface states and underside included, so they aren't the material's own. Those points omit Γ, so they can overstate even the slab's gap, and serve only to compare states. Where a molecule has no bound empty level, its LUMO is a state of its box. The dipole is the whole cell's, and is positive where its positive end is on top.", "in_order": [{"state": "the surface before the step", "is": "a minimum", "lengths_Å": {"Si5–H89": 1.5}, "stiff_vibrations_per_cm": [2144], "bonded_neighbours_Å": {"Si5": "H89 1.50, Si14 2.35, Si18 2.35, Si17 2.35", "H89": "Si5 1.50"}, "loewdin_charges_e": {"Si5": 0.15, "H89": -0.05, "mean of all atoms": 0.04}, "gap_eV": {"r²SCAN+rVV10": 1.26, "HSE06-D3(BJ)": 1.67}, "band_edges_from_the_vacuum_eV": {"r²SCAN+rVV10": {"highest_filled": -4.99, "lowest_empty": -3.74}, "HSE06-D3(BJ)": {"highest_filled": -5.22, "lowest_empty": -3.54}}, "dipole_e_Å": 0.0}, {"state": "the arriving gas", "is": "a molecule of GeCl₂", "bonded_neighbours_Å": {"Ge91": "Cl92 2.18, Cl93 2.18"}, "loewdin_charges_e": {"Ge91": 0.61, "mean of all atoms": 0.05}, "homo_lumo_gap_eV": {"r²SCAN+rVV10": 3.62, "HSE06-D3(BJ)": 4.37}}, {"state": "the path's start", "is": "a minimum", "energy_eV": -0.42, "lengths_Å": {"Ge91–Si5": 3.54, "Ge91–H89": 2.0, "Si5–H89": 1.54}, "stiff_vibrations_per_cm": [1898], "bonded_neighbours_Å": {"Si5": "H89 1.54, Si18 2.34, Si14 2.34, Si17 2.34", "H89": "Si5 1.54", "Ge91": "Cl92 2.21, Cl93 2.21"}, "loewdin_charges_e": {"Si5": 0.22, "H89": -0.1, "Ge91": 0.55, "mean of all atoms": 0.04}, "gap_eV": {"r²SCAN+rVV10": 1.25, "HSE06-D3(BJ)": 1.67}, "dipole_e_Å": -0.33}, {"state": "the saddle", "is": "a saddle", "energy_eV": 0.62, "lengths_Å": {"Ge91–Si5": 2.44, "Ge91–H89": 1.72, "Si5–H89": 1.92}, "angles_deg": {"H89–Si5–Ge91": 44, "Si5–H89–Ge91": 84}, "imaginary_wavenumber_per_cm": 272, "stiff_vibrations_per_cm": [1457], "bonded_neighbours_Å": {"Si5": "Si14 2.34, Si17 2.35, Si18 2.37, Ge91 2.44", "H89": "Ge91 1.72", "Ge91": "H89 1.72, Cl92 2.17, Cl93 2.17, Si5 2.44"}, "loewdin_charges_e": {"Si5": 0.2, "H89": -0.06, "Ge91": 0.46, "mean of all atoms": 0.04}, "gap_eV": {"r²SCAN+rVV10": 1.24, "HSE06-D3(BJ)": 1.66}, "dipole_e_Å": -0.44}, {"state": "the path's end", "is": "a minimum", "energy_eV": -0.97, "lengths_Å": {"Ge91–Si5": 2.39, "Ge91–H89": 1.53, "Si5–H89": 3.38}, "stiff_vibrations_per_cm": [2112], "bonded_neighbours_Å": {"Si5": "Si18 2.35, Si14 2.35, Si17 2.35, Ge91 2.39", "H89": "Ge91 1.53", "Ge91": "H89 1.53, Cl92 2.16, Cl93 2.16, Si5 2.39"}, "loewdin_charges_e": {"Si5": 0.03, "H89": -0.03, "Ge91": 0.65, "mean of all atoms": 0.04}, "gap_eV": {"r²SCAN+rVV10": 1.26, "HSE06-D3(BJ)": 1.68}, "dipole_e_Å": -0.31}]}, "structures": {"about": "Positions in Å of the reacting groups and the atoms that hold them, with the vacuum along +z. The slab is periodic in its plane, so two bonded atoms may be printed a cell apart. The minima and saddles are r²SCAN+rVV10's.", "the path's start": "Si5 1.94 5.55 17.57; Si14 1.92 3.30 16.92; Si17 -0.02 6.67 16.93; Si18 3.87 6.67 16.87; H89 2.03 5.59 19.10; Ge91 2.20 5.70 21.09; Cl92 1.71 3.55 21.26; Cl93 0.17 6.56 21.23", "the saddle": "Si5 1.88 5.51 17.60; Si14 1.92 3.28 16.91; Si17 -0.04 6.68 16.90; Si18 3.84 6.65 16.89; H89 0.73 4.90 19.02; Ge91 1.98 5.49 20.04; Cl92 2.14 3.63 21.15; Cl93 0.64 6.76 21.19", "the path's end": "Si5 1.92 5.54 17.63; Si14 1.93 3.31 16.90; Si17 -0.01 6.67 16.91; Si18 3.86 6.67 16.93; H89 0.55 4.77 20.62; Ge91 1.77 5.46 20.01; Cl92 3.49 4.47 20.86; Cl93 1.78 7.45 20.85"}, "run_times": ["relaxations with the learned potential PET-MAD and D3(BJ) (90 atoms): 19 s on 8 vCPUs (AMD EPYC).", "search for the step's paths with the learned potential PET-MAD and D3(BJ) (93 atoms): 798 s on 16 vCPUs (AMD EPYC).", "r²SCAN+rVV10 relaxation in our DFT code, with the learned potential PET-MAD choosing the steps, 4 runs (90 to 93 atoms): 29 to 81 s each on 16 vCPUs (AMD EPYC, Intel Xeon).", "r²SCAN+rVV10 single point in our DFT code, with a search for lower electronic states, 7 runs (90 to 93 atoms): 64 to 200 s each on 16 vCPUs (AMD EPYC, Intel Xeon).", "r²SCAN+rVV10 relaxation of a molecule in our DFT code, with the learned potential PET-MAD choosing the steps (3 atoms): 22 s on 8 vCPUs (Intel Xeon).", "r²SCAN+rVV10 single point of a molecule in our DFT code, with a search for lower electronic states (3 atoms): 21 s on 8 vCPUs (AMD EPYC).", "r²SCAN+rVV10 search for saddles and their ends in our DFT code, with the learned potential PET-MAD choosing the steps (93 atoms): 366 s on 16 vCPUs (AMD EPYC).", "rev-vdW-DF2 single point of a molecule in our DFT code, with a search for lower electronic states (3 atoms): 19 s on 8 vCPUs (AMD EPYC).", "RPBE single point of a molecule in our DFT code, with a search for lower electronic states (3 atoms): 12 s on 8 vCPUs (AMD EPYC).", "HSE06-D3(BJ) single point of a molecule in our DFT code, with a search for lower electronic states (3 atoms): 21 s on 8 vCPUs (AMD EPYC).", "ωB97M-V single point of a molecule in our DFT code, with a search for lower electronic states (3 atoms): 47 s on 8 vCPUs (AMD EPYC).", "rev-vdW-DF2 single point in our DFT code, with a search for lower electronic states (90 atoms): 35 s on 16 vCPUs (AMD EPYC).", "RPBE single point in our DFT code, with a search for lower electronic states (90 atoms): 25 s on 16 vCPUs (AMD EPYC).", "HSE06-D3(BJ) single point in our DFT code, with a search for lower electronic states (90 atoms): 243 s on 16 vCPUs (AMD EPYC).", "ωB97M-V single point in our DFT code, with a search for lower electronic states (90 atoms): 51 s on one H200.", "rev-vdW-DF2 single points on 3 structures in our DFT code, with a search for lower electronic states (93 atoms): 131 s on 16 vCPUs (AMD EPYC).", "RPBE single points on 3 structures in our DFT code, with a search for lower electronic states (93 atoms): 136 s on 16 vCPUs (Intel Xeon 6975P-C).", "HSE06-D3(BJ) single points on 3 structures in our DFT code, with a search for lower electronic states (93 atoms): 1,749 s on 16 vCPUs (Intel Xeon).", "ωB97M-V single points on 3 structures in our DFT code, with a search for lower electronic states (93 atoms): 4,343 s on 16 vCPUs (AMD EPYC).", "r²SCAN+rVV10 force constants by finite differences in our DFT code, 4 runs (90 to 93 atoms): 310 to 1,655 s each on 16 vCPUs (Intel Xeon).", "r²SCAN+rVV10 force constants by finite differences in our DFT code (3 atoms): 50 s on 8 vCPUs (AMD EPYC).", "single points of a molecule or a capped cluster in HSE06-D3(BJ), ωB97M-V, r²SCAN+rVV10, in a triple-zeta basis, in our DFT code, 5 runs (3 to 17 atoms): 7 to 23 s each on 8 vCPUs (AMD EPYC, AMD EPYC 9755, Intel Xeon).", "CCSD(T) of a molecule or a capped cluster in a triple-zeta basis, with MP2 in a quadruple-zeta one, in our DFT code, 2 runs (3 to 14 atoms): 14 to 69 s each on 8 vCPUs (AMD EPYC, AMD EPYC 9755).", "CCSD(T) of a molecule or a capped cluster in a triple-zeta basis, with MP2 in a quadruple-zeta one, in our DFT code, 3 runs (17 atoms): 60 to 137 s each on 16 vCPUs (AMD EPYC, Intel Xeon)."]}